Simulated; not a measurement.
{"formula": "NaNd3GeS7", "space_group": "P6_3", "property": "band gap", "method": {"name": "HSE06, without phonons or spin–orbit coupling", "program": "our DFT code", "known_error": "In our tests on six semiconductors with 4f electrons in the core, HSE06's gap was narrower than the measured one, mostly an edge of absorption, by 0.35 eV on average and by up to 0.6."}, "notes": ["HSE06's band edges were sought on its k-mesh, at points where the ground state's bands lie at or near their edges, and where its own levels pointed to a narrower gap. So a place that symmetry doesn't fix is usually taken from those bands, and is only rough.", "Real 4f levels can lie within the gap, and absorb light below it.", "Coordinates of k are in the reciprocal axes of the conventional cell.", "The remaining notes are on the crystal's structure and ground state.", "Nd is calculated as trivalent, with its 4f electrons held in the core, so their moment and levels are left out. Its PAW file is pslibrary's, regenerated with an added f projector that was set by agreement with VASP."], "structure": {"cell": {"a": 10.282, "c": 5.846}, "sites": [["Na", "2a", 0, 0, 0], ["Nd", "6c", 0.127, 0.3603, 0.2702], ["Ge", "2b", "1/3", "2/3", 0.8542], ["S", "2b", "1/3", "2/3", 0.4806], ["S", "6c", 0.0915, 0.2576, 0.7482], ["S", "6c", 0.1075, 0.5874, 0.0082]], "relaxed_in": "r²SCAN", "starting_structure": "a calculated one from the Materials Project"}, "values": {"band_gap_eV": 2.92, "gap_type": "indirect", "valence_top_at": "near k = (0, 0, 0.05)", "conduction_bottom_at": "K", "least_direct_gap_eV": 3.11, "least_direct_gap_at": "near k = (0.33, 0.17, 0)"}, "ground_state": {"method": "r²SCAN", "program": "our DFT code", "energy_above_hull_meV_per_atom": 3, "band_gap_eV": 2.36, "magnetic_order_without_4f_moments": "none"}, "run_times": {"this_property": ["Our DFT code, HSE06 single point with band energies (24 atoms, 36 k-points, bands at 5 k-points): 5.2 min on 32 vCPUs (Intel Xeon)."]}}